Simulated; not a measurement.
{"formula": "Rb5AgPoO2", "space_group": "P4/mmm", "property": "effective masses", "method": {"name": "r²SCAN+rVV10 without spin–orbit coupling or phonons, as the bare bands' conductivity masses, averaged over each edge's carriers at 300 K", "program": "The DFT code and BoltzTraP2 26.3.1", "known_error": "Without spin–orbit coupling, masses in compounds of Tl, Pb, Bi, Po or At can be far off, and in our tests on two lead chalcogenides were about four times the measured ones or more."}, "notes": ["A carrier's mass is the harmonic mean over directions.", "The distance to the next band is the least at one k-point, among the states within 0.1 eV of the edge.", "Spin–orbit coupling on its heavy atoms can change the masses markedly.", "The remaining notes are on the crystal's structure and ground state.", "Nearly all the compounds of Po from which the hull is built are copies of like elements' compounds, so a missing competing phase is likelier than usual.", "r²SCAN+rVV10 puts Cu's and Ag's filled d levels too high, so such a compound's gap is typically 0.6 to 1.1 eV too narrow, and can close."], "structure": {"cell": {"a": 5.646, "c": 9.576}, "sites": [["Rb", "1a", 0, 0, 0], ["Rb", "4i", 0, 0.5, 0.2647], ["Ag", "1b", 0, 0, 0.5], ["Po", "1c", 0.5, 0.5, 0], ["O", "2g", 0, 0, 0.2905]], "relaxed_in": "r²SCAN+rVV10", "starting_structure": "a guess, made by putting other elements into another crystal's structure, with its cell estimated from like compounds, by learned potentials and a fit to DFT's volumes"}, "values": {"electron_mass_mₑ": 0.75, "electron_masses_by_direction_mₑ": {"in the ab plane": 1.0, "along c": 0.48}, "electron_density_of_states_mass_mₑ": 0.81, "effective_density_of_conduction_states_at_300_K_per_cm3": 1.8e+19, "conduction_bottom_at": "Γ", "distance_to_the_next_conduction_band_eV": 1.49, "hole_mass_mₑ": 2.7, "hole_masses_by_direction_mₑ": {"in the ab plane": 1.9, "along c": 15}, "hole_density_of_states_mass_mₑ": 6.7, "effective_density_of_valence_states_at_300_K_per_cm3": 4.3e+20, "valence_top_at": "Z", "distance_to_the_next_valence_band_eV": 0.0}, "ground_state": {"method": "r²SCAN+rVV10", "program": "dft", "energy_above_hull_meV_per_atom": 0, "magnetic_order": "none"}, "notes_on_the_results": {"notes": ["Two bands meet at the valence top, to within 5 meV."]}, "run_times": {"this_property": ["r²SCAN+rVV10 single point with band energies, 2 runs (9 atoms, 36 k-points): 29 s (bands at 30 k-points) and 47 s (bands at 34 k-points) on 4 vCPUs (Intel Xeon).", "r²SCAN+rVV10 single point with band energies, 4 runs (9 atoms, 36 k-points): from 10 s (bands at 248 k-points) to 36 s (bands at 320 k-points) on 16 vCPUs, summing to 94 s.", "BoltzTraP2, band interpolation and Boltzmann transport (9 atoms, 3 bands, 412 irreducible k-points): 9 s on 4 vCPUs (Intel Xeon).", "Together these used 31 vCPU-minutes."]}}